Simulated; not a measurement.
{"material": "amorphous Al₅₆Si₄₄ oxynitride with 50% N", "nominal_atomic_percent": {"Al": 23.57, "N": 28.96, "O": 28.96, "Si": 18.52}, "how_its_cells_were_made": "The learned potential PET-MAD-S 1.6 cooled 6 melts of about 101 atoms (starting temperature 3800 to 4200 K) at 83 to 92 K/ps, with its pressure corrected to DFT's, to 45% of their starting temperature, and then to 300 K in a few ps. VASP, in r²SCAN+rVV10 without spin, then relaxed each glass's atoms and volume at 0 K. Springs kept the hot anions from pairing. So fast a quench leaves more disorder than a real glass has, and the composition may really crystallise or unmix.", "cell": "Number 1 of 6. One cell's values scatter about the glass's.", "atoms_in_the_cell": {"Al": 23, "N": 29, "O": 29, "Si": 19}, "structure": {"method": "A learned potential's quench, last relaxed in r²SCAN+rVV10 by our DFT code.", "cubic_cell_side_angstrom": 10.283, "positions_angstrom": {"Al": [[4.05, 8.64, 3.45], [0.14, 10.13, 8.61], [9.04, 7.14, 4.75], [1.4, 5.49, 5.23], [2.08, 0.72, 6.79], [7.03, 5.4, 6.66], [9.18, 1.84, 3.48], [4.07, 3.25, 2.95], [6.19, 8.49, 1.23], [9.59, 10.12, 5.55], [6.4, 4.01, 4.15], [7.97, 6.63, 1.71], [5.18, 9.37, 6.08], [0.68, 2.91, 5.4], [4.46, 4.18, 8.89], [0.87, 8.13, 6.95], [7.01, 2.85, 1.69], [5.56, 0.64, 10.24], [2.02, 0.88, 4.02], [8.21, 9.1, 10.0], [5.25, 5.35, 1.24], [3.42, 3.51, 5.89], [3.05, 7.06, 9.93]], "N": [[3.73, 0.42, 9.95], [6.14, 1.21, 1.69], [1.87, 9.4, 7.92], [5.65, 4.04, 2.36], [8.04, 8.48, 1.53], [8.05, 3.29, 3.2], [7.89, 3.06, 0.02], [9.54, 9.16, 7.14], [0.07, 4.44, 4.57], [0.72, 7.32, 5.19], [0.73, 1.97, 3.33], [1.03, 6.34, 0.7], [0.65, 4.28, 9.3], [4.31, 7.65, 6.1], [9.16, 1.64, 5.34], [4.17, 8.06, 8.86], [1.45, 2.09, 0.61], [2.41, 2.01, 5.47], [8.88, 8.94, 4.32], [3.18, 5.64, 8.58], [3.51, 1.46, 2.43], [6.18, 1.58, 8.85], [10.21, 4.15, 1.79], [4.19, 0.25, 7.2], [0.93, 1.52, 8.15], [8.55, 5.68, 0.27], [2.5, 4.09, 2.41], [1.67, 4.23, 6.65], [8.63, 6.11, 3.29]], "O": [[8.9, 0.55, 2.36], [4.75, 3.21, 4.61], [2.41, 9.2, 3.62], [6.03, 5.62, 5.02], [5.85, 4.82, 9.91], [7.39, 3.83, 5.75], [2.36, 8.45, 0.57], [3.62, 6.07, 1.05], [1.08, 10.2, 5.39], [5.46, 5.73, 7.52], [10.15, 8.89, 10.05], [0.31, 8.52, 2.35], [4.46, 3.08, 7.4], [6.4, 9.42, 10.09], [3.84, 3.08, 10.2], [6.79, 9.09, 6.62], [4.93, 10.03, 4.25], [0.85, 6.63, 7.84], [7.8, 4.84, 8.11], [6.41, 1.54, 6.21], [4.56, 7.04, 3.51], [8.73, 0.48, 9.42], [4.8, 9.26, 1.99], [7.91, 7.87, 8.78], [1.98, 6.67, 3.12], [6.2, 6.78, 1.4], [8.14, 6.87, 6.29], [8.48, 2.36, 7.71], [3.32, 5.32, 5.14]], "Si": [[9.29, 4.55, 3.26], [1.54, 5.17, 8.04], [1.26, 8.01, 3.72], [7.83, 1.86, 9.11], [10.13, 5.08, 0.36], [3.14, 1.72, 0.56], [0.94, 2.62, 9.35], [1.16, 3.03, 2.09], [5.3, 1.59, 7.43], [2.22, 5.66, 1.87], [8.04, 8.28, 7.26], [0.84, 8.07, 0.76], [4.98, 0.55, 2.66], [4.58, 6.38, 4.97], [8.92, 9.3, 2.7], [7.55, 4.64, 9.65], [7.88, 2.33, 6.23], [4.3, 6.86, 7.68], [3.46, 9.62, 8.62]]}}, "density": {"method": "The volume that VASP's r²SCAN+rVV10 gave after the learned potential's quench.", "known_error": "It was 4% from the measured density (root mean square) in 45 oxide glasses and dense films.", "g_per_cm3": 3.09}, "thermal_conductivity": {"method": "Calculated by the harmonic theory of Allen and Feldman, in r²SCAN+rVV10 without spin, by our plane-wave PAW DFT code. That relaxed the cell's atoms again at its volume, to 0.003 eV/Å, and found its force constants by perturbation theory, at 500 eV and Γ. They were interpolated to 4×4×4 wavevectors, with the long-ranged forces of the Born charges. A mode's diffusivity sums its couplings to the others by the heat flux, and we gave that sum's delta function a Gaussian's standard deviation of 1.7 meV, which is four spacings of the lower half of the modes. The modes have Bose–Einstein statistics, and the structure is frozen at every temperature. Anharmonicity, the long free paths of sound waves, any electrons' heat and a film's interfaces are left out.", "known_error": "It usually reads low, and it failed its check on films. For about 55 bulk oxide glasses at room temperature, it gave a median 0.8 of the measured value, and 0.65 to 1.1 for eight in ten. About a quarter of those were measured as diffusivities, which we multiplied by our own heat capacities. For 19 oxide and nitride films the median was 0.8 too, but that range was 0.5 to 1.6, and it predicted the changes between one laboratory's films no better than assuming none. In–Zn and In–Ga–Zn oxides read 0.45 to 0.75, and no oxide of Hf or Zr could be checked. Other temperatures are nearly unchecked, and the cold values can be much lower still, as Si₃N₄'s was at 100 K.", "cautions": ["Some of these results are doubtful; see the notes after them."], "at_300_k_w_per_m_k": 1.34, "along_x_y_and_z_at_300_k_w_per_m_k": [1.22, 1.38, 1.41], "by_temperature_w_per_m_k": {"100 K": 0.504, "150 K": 0.803, "200 K": 1.04, "250 K": 1.21, "300 K": 1.34, "400 K": 1.51, "500 K": 1.61, "600 K": 1.68}, "notes_on_the_results": {"cautions": ["In this cell, halving or doubling the Gaussian changes the value at 100 K by 14%."]}}, "dielectric_response": {"method": "Perturbation theory in r²SCAN+rVV10 by our DFT code, on a shifted 2×2×2 mesh, with the ions' part from the harmonic modes at Γ. One soft mode can dominate that part in a cell.", "known_error": "These weren't themselves checked against measurements. In 356 oxide cells both constants were a median 2% above those of a method in VASP, whose static constant erred by about 25% against measured oxides. That one was 1.6 to 1.8 times too high for five of nine films with much La or Zr, and only 0.4 to 0.6 of the four highest measured constants, those of Nb₂O₅, SrTa₂O₆, LaLuO₃ and a bismuth borate.", "electronic_dielectric_constant": 3.51, "static_dielectric_constant": 8.74, "mean_born_charges_e": {"Al": 2.79, "N": -2.32, "O": -1.97, "Si": 3.17}}, "run_times": ["r²SCAN+rVV10 relaxation, perturbation theory with a field and Allen–Feldman sums in our DFT code (100 atoms): 316 s on 16 vCPUs (AMD EPYC)."]}